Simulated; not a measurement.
{"formula": "Bi(HSeO3)(SeO3)", "space_group": "Cc", "property": "electronic permittivity and Born charges", "method": {"name": "HSE06 perturbation theory, with the ions held, on the structure from r²SCAN+rVV10", "program": "dft", "known_error": "In our tests of HSE06 on 19 crystals without moments, the electronic permittivity was typically 2% from the measured one, and at worst 35% too low, but no tested crystal was molecular or hydrogen-bonded."}, "notes": ["The indices and the reflectance, at normal incidence, hold well below the gap and above the vibrations, and the polarisability is by Clausius and Mossotti's relation. A single permittivity is a mean over directions, and the single index and the reflectance follow from the mean electronic permittivity. The principal indices are listed lowest first, and the birefringence is their spread.", "Tensors have x along a and y in the plane of a and b, and a Born tensor is that of the atom at its site's listed position, with a row for each direction of the field. An element's sites are numbered in the structure's order.", "The structure's stability wasn't tested in HSE06.", "The values leave out spin–orbit coupling.", "The remaining notes are on the crystal's structure and ground state.", "Without spin–orbit coupling, a wide gap in r²SCAN+rVV10 of an oxide of Bi is typically within about 10% of the measured edge of absorption.", "With spin–orbit coupling a gap in r²SCAN+rVV10 is usually too narrow, so it needn't be nearer the real one than the gap without."], "structure": {"cell": {"a": 5.585, "b": 6.73, "c": 15.044, "beta": 90.17}, "sites": [["Bi", "4a", 0, 0.2058, 0], ["H", "4a", -0.0855, -0.1336, 0.7089], ["Se", "4a", 0.4789, 0.1176, 0.1334], ["Se", "4a", 0.4879, 0.2472, 0.8471], ["O", "4a", 0.2166, 0.153, 0.4047], ["O", "4a", 0.2423, 0.2562, 0.6289], ["O", "4a", 0.2517, 0.3504, 0.9012], ["O", "4a", 0.2737, 0.2976, 0.1124], ["O", "4a", 0.4689, 0.0258, 0.0249], ["O", "4a", 0.5017, 0.4244, 0.7607]], "relaxed_in": "r²SCAN+rVV10", "starting_structure": "a calculated one from the Materials Project"}, "values": {"electronic_permittivity": 3.62, "refractive_index": 1.9, "principal_refractive_indices": [1.837, 1.845, 2.021], "birefringence": 0.183, "reflectance_below_the_gap": 0.097, "electronic_polarisability_Å3_per_formula_unit": 15.7, "electronic_permittivity_tensor": [[4.07, 0, 0.08], [0, 3.38, 0], [0.08, 0, 3.41]], "born_charges_e": [{"site": "Bi", "mean": 4.48, "tensor": [[5.6, 0.02, -0.08], [-0.14, 4.09, -0.35], [-0.04, 0.12, 3.74]]}, {"site": "H", "mean": 0.81, "tensor": [[0.67, 0.22, 0.49], [0.04, 0.31, 0.15], [0.72, 0.54, 1.43]]}, {"site": "Se1", "mean": 3.03, "tensor": [[4.11, -0.3, 0.24], [-0.12, 2.97, 0.74], [0.26, 0.17, 2.02]]}, {"site": "Se2", "mean": 2.87, "tensor": [[3.59, -0.03, 0.08], [0.03, 1.69, -0.28], [-0.11, -0.03, 3.32]]}, {"site": "O1", "mean": -1.86, "tensor": [[-2.76, 0.24, -1.42], [-0.23, -1.23, -0.02], [-0.95, 0.29, -1.58]]}, {"site": "O2", "mean": -2.06, "tensor": [[-3.15, 0.74, 0.79], [0.7, -1.37, -0.32], [-0.18, -0.05, -1.66]]}, {"site": "O3", "mean": -1.91, "tensor": [[-2.8, 0.22, 1.4], [-0.26, -1.22, 0.12], [1.06, -0.21, -1.71]]}, {"site": "O4", "mean": -1.94, "tensor": [[-2.67, 0.98, -1.08], [0.81, -1.82, 0.33], [-0.44, -0.06, -1.33]]}, {"site": "O5", "mean": -1.95, "tensor": [[-1.59, 0.2, -0.13], [0.22, -2.55, -1.13], [-0.05, -0.48, -1.7]]}, {"site": "O6", "mean": -1.47, "tensor": [[-0.99, -0.09, -0.27], [0, -0.87, 0.24], [-0.27, 0.73, -2.54]]}]}, "ground_state": {"method": "r²SCAN+rVV10", "program": "dft", "energy_above_hull_meV_per_atom": 7, "magnetic_order": "none"}, "notes_on_the_results": {"notes": ["Light that passes straight through the layers has indices of 1.837 and 2.018, which differ by 0.181."]}, "run_times": {"this_property": ["HSE06 single point (20 atoms, 15 k-points): 17 s on 16 vCPUs (AMD EPYC).", "HSE06 DFPT permittivity and Born charges with their ground state (20 atoms, 15 k-points, further k-points of its own for the field's response): 1.8 min on 16 vCPUs (AMD EPYC).", "Together these used 34 vCPU-minutes."]}}